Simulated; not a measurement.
{"formula": "Tl2CS3", "space_group": "C2/c", "property": "electric field gradients and quadrupole couplings", "method": {"name": "r²SCAN+rVV10", "program": "dft", "known_error": "In our tests on 74 crystals, 83 quadrupole couplings of various elements lay typically 10% from the measured ones, and within 25% four times in five, though small ones can be far off."}, "notes": ["The gradients are for atoms at rest. Vzz is the tensor's principal value of largest size. A coupling is the size of eQVzz/h, for the isotope's tabulated quadrupole moment Q (Stone, IAEA, INDC(NDS)-0833, 2021). A site's number counts its element's sites in the structure's order.", "Spin–orbit coupling is left out, which can move the gradients at and beside Tl. In our tests it moved some heavy elements' by next to nothing, and Bi's in Bi₂Se₃ by over half.", "We haven't compared a gradient at Tl with measurement, so the known error doesn't cover it.", "The remaining notes are on the crystal's structure and ground state.", "The gap in r²SCAN+rVV10 is typically 20 to 30% too narrow, by our tests."], "caution": "Some of these results are doubtful; see the notes after them.", "values": {"sites": {"Tl": {"Vzz_1e21_V_per_m2": -10.2, "asymmetry": 0.7}, "C": {"Vzz_1e21_V_per_m2": 2.53, "asymmetry": 0.08}, "S1": {"Vzz_1e21_V_per_m2": 15.7, "asymmetry": 0.75, "Vzz_axis": "along b (towards a neighbouring C)", "isotope": "33S", "quadrupole_coupling_size_MHz": 26.4, "highest_NQR_line_MHz": 14.4}, "S2": {"Vzz_1e21_V_per_m2": 15.6, "asymmetry": 0.86, "Vzz_axis": "towards a neighbouring C", "isotope": "33S", "quadrupole_coupling_size_MHz": 26.1, "highest_NQR_line_MHz": 14.6}}}, "structure": {"cell": {"a": 11.363, "b": 6.228, "c": 9.117, "beta": 118.25}, "sites": [["Tl", "8f", 0.1614, 0.3239, 0.1299], ["C", "4e", 0, 0.9544, 0.25], ["S", "4e", 0, 0.6782, 0.25], ["S", "8f", 0.1127, 0.0936, 0.4212]], "relaxed_in": "r²SCAN+rVV10", "starting_structure": "a calculated one from the Materials Project"}, "ground_state": {"method": "r²SCAN+rVV10", "program": "dft", "energy_above_hull_meV_per_atom": 90, "magnetic_order": "none"}, "notes_on_the_results": {"notes": ["By Löwdin's projections, S1's p orbital along the axis of Vzz holds 1.08 electrons, and the two across it 1.60 each on average; S2's p orbital along the axis of Vzz holds 1.09 electrons, and the two across it 1.60 each on average. These counts move charge from anions to cations, so they compare only between sites with like neighbours, and to about 0.03 electron. In our tests such counts followed large changes of a gradient, but not always those of about 10%.", "Where the asymmetry is near 1, Vzz's sign and axis say little.", "The remaining notes are on the crystal's structure and ground state.", "The crystal's relaxation moved far from the starting structure."]}, "run_times": {"this_property": ["r²SCAN+rVV10 single point with electric field gradients (12 atoms, 144 k-points): 7 s on 16 vCPUs (AMD EPYC).", "r²SCAN+rVV10 single point (12 atoms, 144 k-points): 9 s on 16 vCPUs (AMD EPYC).", "Together these used 4.3 vCPU-minutes."]}}